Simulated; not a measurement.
{"formula": "Y6Ge2TeSe3", "space_group": "C2/m", "property": "optical response and colour of a metal", "method": {"name": "r²SCAN+rVV10", "program": "dft", "known_error": "In our tests on 21 metals, its reflectance near 633 nm missed the measured one by 4 percentage points in the median, but by 19 to 28 in copper, TiN and AuAl₂, and in an earlier test by 38 in VN."}, "notes": ["The spectrum is that of independent particles, without local fields or spin–orbit coupling. The free electrons' damping isn't calculated, but taken as 0.1 eV. The transitions between bands are smeared by 0.1 eV, and their lifetimes, which would smooth peaks and dips, are left out.", "A reflectance is a flat surface's at normal incidence, and the colour is that of its mirror reflection in daylight. They and ε are means over polarisations. The film is free-standing and has that mean ε, and the sunlight is AM1.5G. The sphere is far smaller than the wavelength, and a value for a range is a mean over photon energy.", "The lowest plasmon is taken as the first energy at which ε₁ rises through zero with an ε₂ under 2, or under 5 if that zero is sharp. The strongest peak of energy loss can lie far higher. Over 8 eV ε₁ often grazes zero, so the plasmon can be many eV wide, and another zero could have counted. Its energy hasn't been tested against measurement."], "values": {"unscreened_plasma_energy_of_free_electrons_eV": 3.59, "least_unscreened_plasma_energy_over_polarisations_eV": 3.06, "polarisation_of_plasmon_and_onset": "in the direction in which the crystal conducts best", "lowest_plasmon_eV": 16.08, "interband_onset_eV": null, "reflectance_percent": {"450 nm": 32, "550 nm": 30, "633 nm": 34, "650 nm": 34}, "permittivity_at_633_nm": {"ε1": 4.7, "ε2": 8.6}, "interband_ε2": {"0.5 eV": 5.9, "0.75 eV": 12, "1 eV": 4.6, "1.25 eV": 5.3, "1.5 eV": 7.2, "2 eV": 8.2, "3 eV": 7.4, "5 eV": 7.9}, "colour_CIELAB": {"L*": 63, "a*": 2, "b*": 0, "C*": 2}, "sunlight_absorbed_by_an_opaque_piece_percent": 62, "daylight_through_a_10_nm_film_percent": 48, "width_of_hyperbolic_range_eV": 0.0, "absorption_of_a_small_sphere_in_water_um2_per_um3": {"400 to 700 nm": 16, "700 to 1350 nm": 11}, "mean_interband_ε2_from_800_to_2500_nm": 7.3}, "structure": {"cell": {"a": 18.032, "b": 4.143, "c": 8.331, "beta": 102.74}, "sites": [["Y", "4i", 0.1702, 0, 0.5764], ["Y", "4i", 0.1731, 0, 0.1035], ["Y", "4i", 0.493, 0, 0.7303], ["Ge", "4i", 0.333, 0, 0.6657], ["Te", "2a", 0, 0, 0], ["Se", "2c", 0, 0, 0.5], ["Se", "4i", 0.3373, 0, 0.1641]], "relaxed_in": "r²SCAN+rVV10", "starting_structure": "a calculated one from the Alexandria database"}, "ground_state": {"method": "r²SCAN+rVV10", "program": "dft", "energy_above_hull_meV_per_atom": 31, "magnetic_order": "none"}, "notes_on_the_results": {"notes": ["The free electrons' plasma energy is 3.59 eV (3.9 along b, 3.7 at 3° from a and 3.1 nearly perpendicular to the ab plane). The plasmon is given for light polarised in the direction in which the crystal conducts best. That polarisation's ε₁ first rises through zero at 1.11 eV, but with an ε₂ of 4.5 that is too damped to count as a plasmon. With such a loss a zero counts only if its width is under a fifth of its energy, and this one's width is 0.24 eV, which depends on the assumed damping. The lowest zero that is sharp, or has little loss, is the plasmon at 16.08 eV.", "Up to 8 eV, the mean ε₂ of the transitions between bands has local peaks of 14 at 0.7 eV, 8.6 at 1.8 eV and 8.4 at 6.0 eV. For light polarised in the direction in which the crystal conducts best, the ε₂ of the transitions between bands is already over 1 at 0.3 eV, the lowest energy that is looked at, so no onset is given. A clear window, in which it stays under 1 just above the plasmon, is looked for only where the plasmon lies under 5 eV.", "Between 0.5 and 5 eV, a small sphere of it in water absorbs with its most prominent peak at 1.02 eV, where its cross-section for each volume is 22 μm² per μm³ and ε is −2.4 + 3.4i for the polarisation that absorbs most. By 5 eV that cross-section has risen further, to 39. The sphere's plasmon needs ε₁ near −3.5 and a small ε₂.", "From 6.11 eV to 6.71 eV, ε₁ is negative for one polarisation and positive for another, and that is the widest of several such stretches. But to count as hyperbolic it has to be larger in size than ε₂ in both, and no such range is 0.05 eV wide. Within that stretch it comes nearest at 6.48 eV, where ε is −0.74 + 7.6i along b and 0.75 + 7.7i at 37° from a."]}, "run_times": {"this_property": ["r²SCAN+rVV10 single point with independent-particle optics (12 atoms, 240 k-points, 120-point k-mesh for the optics, 194 bands, k·p interpolation between the k-points): 68 s on 16 vCPUs (AMD EPYC)."]}}